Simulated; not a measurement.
{"formula": "Cd3ZnO4", "space_group": "Pmn2_1", "property": "point defect", "of": {"defect": "interstitial Zn"}, "method": {"name": "HSE06 supercell at one k-point, with the atoms held where r²SCAN left them after a search in PBEsol, and corrected for its size", "program": "VASP 6.6.1, with our DFT code for the band gap and the permittivities, and pydefect 0.10.1 for the correction"}, "notes": ["Only its likeliest places were calculated, so a lower one may have been missed. Only the nearest neighbours are listed, so longer bonds may be left out.", "A shallow level's depth isn't the hybrid's own, since the model takes its mass and permittivity from the study in r²SCAN.", "The remaining notes are on the crystal's structure and ground state.", "The gap of an oxide of Zn, Cd, In or tetravalent Sn in r²SCAN is often half the real one."], "caution": "Some of these results are doubtful; see the notes after them.", "structure": {"cell": {"a": 7.052, "b": 6.117, "c": 5.57}, "sites": [["Cd", "2a", 0, 0.1581, 0], ["Cd", "4b", 0.2477, 0.3307, 0.498], ["Zn", "2a", 0, 0.8292, 0.4963], ["O", "2a", 0, 0.1361, 0.6028], ["O", "2a", 0, 0.8259, 0.1433], ["O", "4b", 0.233, 0.6771, 0.6003]], "relaxed_in": "r²SCAN", "starting_structure": "a calculated one from the Alexandria database"}, "values": {"host_band_gap_eV": 1.3, "stable_charges": [2, 1, 0], "further_charges_may_be_stable": true, "transition_levels": [{"charges": "+2/+1", "above_valence_band_eV": 1.26, "below_conduction_band_eV": 0.05, "kind": "shallow donor"}, {"charges": "+1/0", "above_valence_band_eV": 1.29, "below_conduction_band_eV": 0.01, "kind": "shallow donor"}]}, "ground_state": {"method": "r²SCAN", "program": "our DFT code", "energy_above_hull_meV_per_atom": 62, "magnetic_order": "none"}, "notes_on_the_results": {"notes": ["Charges from +2 to 0 were calculated, in a supercell of 64 atoms whose images lie 10.9 Å apart. There, at one mean-value k-point, away from Γ, VASP relaxed six defect structures with PBEsol, and then, with r²SCAN, the best at each charge that the defect held. A relaxation stops, often at its first step in the second functional, once it is predicted to gain under 4 meV more in the first or 8 meV in the second, and that gain is counted. One that runs out of steps may have up to 50 meV left. The size correction (after Kumagai and Oba) uses a static permittivity of 10.8 to 11.8 by axis, from our DFT code's perturbation theory with r²SCAN. That functional gives this crystal a direct gap of only 0.27 eV, so the permittivity is a rough one, from a coarse k-mesh that avoids the points of high symmetry.", "VASP then ran HSE06 on two of the defect's structures and on the perfect cell, with the atoms held. Those are the states that were stable in r²SCAN or might become so, and the hybrid hasn't tested any other charge. The valence-band top is the perfect cell's highest level, moved by r²SCAN's step from its k-point to the true top, and the gap of 1.3 eV is HSE06's by our DFT code.", "As the Fermi level rises through the gap, the defect's charge goes from +2 to +1, then 0. (+2/+1) is shallow: no deeper state of its electron was found, and a hydrogen-like model with a calculated band mass of 0.11 free-electron masses binds it by roughly 0.046 eV. (+1/0) is shallow: no deeper state of its electron was found, and a hydrogen-like model with a calculated band mass of 0.11 free-electron masses binds it by roughly 0.012 eV. No negative state was found to be stable in the gap.", "Counting from the valence-band top, the study from r²SCAN's energies, in the same gap, has (+2/+1) shallow, about 0.046 eV from the conduction-band bottom by a hydrogen-like model; (+1/0) shallow, about 0.012 eV from the conduction-band bottom by a hydrogen-like model.", "At a charge of +2, it has 5 O at 2.06 to 2.32 Å and 1 Zn at 2.49 Å.", "In HSE06 some of the charge is in a band at a charge of +1, so that state is left out.", "No run was made at a negative charge, since the search stops where PBEsol shows no level of the defect's own for more electrons, so such a state isn't ruled out.", "These further numbers aren't settled. A state at a charge of +1 isn't counted, since some of the charge is in a band. If it is counted, then by HSE06's own states, at +2 and +1, (+2/+1) lies 0.24 eV inside the conduction band. The energy of so spread an electron depends on the cell. At its one k-point, the perfect crystal's lowest empty level lies 0.97 eV above the conduction-band bottom, and the electron gains up to 0.14 eV by exchange with itself."], "on_the_method": {"known_error": "This sort of defect wasn't checked systematically, but donors' levels deeper than 0.1 eV were 0.3 eV from measured ones on average, and anion vacancies' 0.5 eV."}}, "run_times": {"this_property": ["Our DFT code, r²SCAN single point (16 atoms, 48 k-points): 9 s on 4 vCPUs (AMD EPYC 9R45).", "Our DFT code, HSE06 single point (16 atoms, 64 k-points): 3.6 min on 16 vCPUs (AMD EPYC 7R43).", "Our DFT code, r²SCAN single point with band energies (16 atoms, 72 k-points, bands at 4 k-points): 23 s on 4 vCPUs (Intel Xeon 6975P-C).", "Our DFT code, r²SCAN DFPT permittivity and Born charges with their ground state (16 atoms, 36 k-points): 8.4 min on 4 vCPUs (AMD EPYC 9R45).", "Our DFT code, r²SCAN DFPT Γ-point phonons with their ground state (16 atoms, 36 k-points): 23 min on 16 vCPUs (AMD EPYC).", "pydefect, finite-size charge corrections, 7 runs: 2 to 3 s each on 4 vCPUs, summing to 15 s.", "Its runs, timed or not, include those on the perfect crystal, and the semilocal search for the defect's structures."]}}